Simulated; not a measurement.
{"formula": "Rb3Na2PuF9", "space_group": "P-3m1", "property": "refractive index and optical absorption", "method": {"name": "r²SCAN by independent particles, moved to HSE06's gap, without excitons, local fields, phonons or spin–orbit coupling", "program": "dft", "known_error": "We have no test on magnets, and in our tests on 54 other crystals with direct gaps over 1.2 eV, it missed the refractive index measured below the gap by 3% on average."}, "notes": ["Spin–orbit coupling, which is left out, splits a partly filled f shell, and may change the gap and this spectrum markedly.", "The onsets share the error of HSE06's gap. We have no test on such magnets, and in our tests on four magnetic dioxides of actinides HSE06 missed the measured gap by 0.3 eV on average.", "The remaining notes are on the crystal's structure and ground state.", "A partly filled 5f shell has several states in r²SCAN, and a calculation can end in one that is up to 0.1 eV per atom above the lowest, with another gap and another ranking of the magnetic orders.", "r²SCAN puts the filled 5f levels of plutonium too high and the empty ones too low, so the real gap may be much wider than r²SCAN's, as it was by 1.5 to 2 eV in our tests of three dioxides.", "r²SCAN can choose the wrong magnetic order, or give one to a crystal that really has none."], "caution": "Some of these results are doubtful; see the notes after them.", "structure": {"cell": {"a": 6.185, "c": 8.093}, "sites": [["Rb", "1a", 0, 0, 0], ["Rb", "2d", "1/3", "2/3", 0.2488], ["Na", "2d", "1/3", "2/3", 0.8417], ["Pu", "1b", 0, 0, 0.5], ["F", "3e", 0.5, 0, 0], ["F", "6i", 0.1589, 0.8411, 0.6635]], "relaxed_in": "r²SCAN", "starting_structure": "a calculated one from the Alexandria database"}, "values": {"refractive_index_at_long_wavelengths": 1.44, "electronic_permittivity": 2.07, "refractive_index_at_589_nm": 1.44, "refractive_index_at_589_nm_by_polarisation": {"across c": 1.44, "along c": 1.46}, "birefringence_at_long_wavelengths": 0.024, "birefringence_at_589_nm": 0.026, "abbe_number": 82, "onset_of_direct_absorption_at_1_per_μm_eV": 4.78, "onset_above_band_gap_eV": 0.93, "onset_of_direct_absorption_at_10_per_μm_eV": 7.51, "direct_absorption_at_589_nm_per_μm": 0, "efficiency_of_an_ideal_solar_cell_0.5_μm_thick_by_direct_absorption_percent": 0.0}, "ground_state": {"method": "r²SCAN", "program": "dft", "energy_above_hull_meV_per_atom": 51, "magnetic_order": "ferromagnetic", "kind_of_order_is_decided_in_this_method": false}, "notes_on_the_results": {"notes": ["Every transition is moved up by 2.39 eV, which makes the least direct gap 3.86 eV, as in HSE06. That is also its band gap.", "The transition across r²SCAN's least direct gap, at Γ, is forbidden or nearly so: its Kane energy 2|p|²/m is under 0.01 eV. No transition at that point up to 3.0 eV higher has a mean Kane energy of 1 eV.", "Direct absorption that is under 1 per μm, but can still matter in a thick piece, begins at the least direct gap of 3.86 eV.", "The polarisations' onsets lie close together: their spread, from where one reaches 1 per μm to where all do, is 0.02 eV.", "Up to 11 eV, the mean ε₂, smoothed by 0.1 eV, has 5 peaks, of which the lowest in energy and the most prominent are 0.33 at 7.6 eV, 1.8 at 9.3 eV, 0.83 at 9.8 eV and 0.95 at 10.4 eV.", "The shift exceeds the gap that it corrects, so the strength of the absorption near the edge is uncertain. Where that absorption is strong, the index is uncertain too, even at long wavelengths. In a magnet one shift for all transitions is crude, and those within an ion's own shell, which colour many such crystals, are missing. With Pu, spin–orbit coupling could lower the edge by anything from almost nothing to about 1.2 eV, and no value from this spectrum is corrected for that. If p, d or f levels of Pu form a band edge, spin–orbit coupling mixes them, which can brighten a weak or forbidden transition, though not one that parity forbids. r²SCAN misplaces the f levels of Pu, so the transitions from or to them are unreliable.", "The remaining notes are on the crystal's structure and ground state.", "The ground state's moments on plutonium are the spins alone, without the orbital moments that spin–orbit coupling brings. The real moments on plutonium, and their order, may be quite different, or they may vanish.", "The magnetic order is undecided, since the lowest states are too close to rank with confidence."]}, "run_times": {"this_property": ["HSE06 single point with band energies, 2 runs (15 atoms, 36 k-points, bands at 3 k-points, spin-polarised): 1.8 to 2.3 min each on 16 vCPUs.", "PBEsol+U single point, 2 runs (15 atoms, 18 k-points, spin-polarised): 12 to 14 s each on 4 vCPUs (Intel Xeon).", "PBEsol+U search for the lowest filling of the orbitals (15 atoms, 18 k-points, spin-polarised, light settings): 53 s on 4 vCPUs (Intel Xeon).", "r²SCAN single point with independent-particle optics, 2 runs (15 atoms, 144 k-points, spin-polarised): 3.4 min (1 k-point for the optics, 33 empty bands) and 34 min (66 empty bands, k·p interpolation between the k-points) on 4 vCPUs (Intel Xeon).", "Together these used 3.6 vCPU-hours."]}}